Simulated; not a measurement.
{"formula": "C28H24Co2N6O12", "space_group": "P-1", "property": "electric field gradients and quadrupole couplings", "method": {"name": "r²SCAN+rVV10", "program": "dft", "known_error": "In our tests on 74 crystals, none a known magnet or with a U, 83 quadrupole couplings lay typically 10% from the measured ones, but small ones can be far off, and in four salts with nearly degenerate d orbitals Fe's Mössbauer splittings were mostly 1.6 to 3 times too large."}, "notes": ["The gradients are for atoms at rest. Vzz is the tensor's principal value of largest size. A coupling is the size of eQVzz/h, for the isotope's tabulated quadrupole moment Q (Stone, IAEA, INDC(NDS)-0833, 2021). A site's number counts its element's sites in the structure's order.", "The gradients are those of the magnetic state, whose order, uneven filling of the orbitals or slight distortion can give a site a gradient or an asymmetry that the structure's symmetry forbids. Where it makes a site's atoms differ, the largest is given. An NQR line leaves out the hyperfine field of that order, which would split it.", "Our tests had no ²H, and no ¹⁴N in a molecule. Where water or a CH₃, NH₃ or NH₄ group turns, a measured coupling is an average, and can be far smaller.", "The remaining notes are on the crystal's structure and ground state.", "Without a U, the gap in r²SCAN+rVV10 of a compound with moments on an open d shell can be several times too narrow.", "r²SCAN+rVV10 can choose the wrong magnetic order, or give one to a crystal that really has none."], "caution": "Some of these results are doubtful; see the notes after them.", "values": {"sites": {"N1": {"Vzz_1e21_V_per_m2": -6.3, "asymmetry": 0.16, "isotope": "14N", "quadrupole_coupling_size_MHz": 3.11, "highest_NQR_line_MHz": 2.46}, "N2": {"Vzz_1e21_V_per_m2": -5.55, "asymmetry": 0.54, "isotope": "14N", "quadrupole_coupling_size_MHz": 2.74, "highest_NQR_line_MHz": 2.42}, "N3": {"Vzz_1e21_V_per_m2": -6.34, "asymmetry": 0.52, "isotope": "14N", "quadrupole_coupling_size_MHz": 3.13, "highest_NQR_line_MHz": 2.76}, "H1": {"Vzz_1e21_V_per_m2": 2.77, "asymmetry": 0.06, "isotope": "2H", "quadrupole_coupling_size_MHz": 0.191, "highest_NQR_line_MHz": 0.147}, "H2": {"Vzz_1e21_V_per_m2": 3.18, "asymmetry": 0.11, "isotope": "2H", "quadrupole_coupling_size_MHz": 0.219, "highest_NQR_line_MHz": 0.171}, "H3": {"Vzz_1e21_V_per_m2": 2.86, "asymmetry": 0.06, "isotope": "2H", "quadrupole_coupling_size_MHz": 0.198, "highest_NQR_line_MHz": 0.151}, "H4": {"Vzz_1e21_V_per_m2": 2.87, "asymmetry": 0.07, "isotope": "2H", "quadrupole_coupling_size_MHz": 0.198, "highest_NQR_line_MHz": 0.152}, "H5": {"Vzz_1e21_V_per_m2": 2.58, "asymmetry": 0.11, "isotope": "2H", "quadrupole_coupling_size_MHz": 0.178, "highest_NQR_line_MHz": 0.138}, "H6": {"Vzz_1e21_V_per_m2": 3.13, "asymmetry": 0.11, "isotope": "2H", "quadrupole_coupling_size_MHz": 0.216, "highest_NQR_line_MHz": 0.168}, "H7": {"Vzz_1e21_V_per_m2": 2.78, "asymmetry": 0.08, "isotope": "2H", "quadrupole_coupling_size_MHz": 0.192, "highest_NQR_line_MHz": 0.148}, "H8": {"Vzz_1e21_V_per_m2": 2.96, "asymmetry": 0.18, "isotope": "2H", "quadrupole_coupling_size_MHz": 0.204, "highest_NQR_line_MHz": 0.162}, "H9": {"Vzz_1e21_V_per_m2": 4.44, "asymmetry": 0.11, "isotope": "2H", "quadrupole_coupling_size_MHz": 0.307, "highest_NQR_line_MHz": 0.239}, "H10": {"Vzz_1e21_V_per_m2": 2.86, "asymmetry": 0.03, "isotope": "2H", "quadrupole_coupling_size_MHz": 0.197, "highest_NQR_line_MHz": 0.15}, "H11": {"Vzz_1e21_V_per_m2": 3.79, "asymmetry": 0.13, "isotope": "2H", "quadrupole_coupling_size_MHz": 0.262, "highest_NQR_line_MHz": 0.205}, "H12": {"Vzz_1e21_V_per_m2": 2.88, "asymmetry": 0.06, "isotope": "2H", "quadrupole_coupling_size_MHz": 0.199, "highest_NQR_line_MHz": 0.152}, "Co": {"Vzz_1e21_V_per_m2": 2.37, "asymmetry": 0.57, "Vzz_axis": "at 51° to its shortest bond (to O)", "isotope": "59Co", "quadrupole_coupling_size_MHz": 24.1, "highest_NQR_line_MHz": 4.98}, "C1": {"Vzz_1e21_V_per_m2": 3.35, "asymmetry": 0.21}, "C2": {"Vzz_1e21_V_per_m2": 2.9, "asymmetry": 0.06}, "C3": {"Vzz_1e21_V_per_m2": -2.83, "asymmetry": 0.94}, "C4": {"Vzz_1e21_V_per_m2": -2.73, "asymmetry": 0.9}, "C5": {"Vzz_1e21_V_per_m2": -2.92, "asymmetry": 0.15}, "C6": {"Vzz_1e21_V_per_m2": 2.75, "asymmetry": 0.07}, "C7": {"Vzz_1e21_V_per_m2": 3.65, "asymmetry": 0.46}, "C8": {"Vzz_1e21_V_per_m2": -2.98, "asymmetry": 0.36}, "C9": {"Vzz_1e21_V_per_m2": 3.77, "asymmetry": 0.46}, "C10": {"Vzz_1e21_V_per_m2": 2.32, "asymmetry": 0.51}, "C11": {"Vzz_1e21_V_per_m2": 2.84, "asymmetry": 0.1}, "C12": {"Vzz_1e21_V_per_m2": 2.97, "asymmetry": 0.61}, "C13": {"Vzz_1e21_V_per_m2": 2.45, "asymmetry": 0.45}, "C14": {"Vzz_1e21_V_per_m2": 3.14, "asymmetry": 0.05}, "O1": {"Vzz_1e21_V_per_m2": 9.73, "asymmetry": 0.87, "isotope": "17O", "quadrupole_coupling_size_MHz": 6.02, "highest_NQR_line_MHz": 1.63}, "O2": {"Vzz_1e21_V_per_m2": -12.6, "asymmetry": 0.41, "isotope": "17O", "quadrupole_coupling_size_MHz": 7.8, "highest_NQR_line_MHz": 2.27}, "O3": {"Vzz_1e21_V_per_m2": 9.71, "asymmetry": 0.82, "isotope": "17O", "quadrupole_coupling_size_MHz": 6.01, "highest_NQR_line_MHz": 1.64}, "O4": {"Vzz_1e21_V_per_m2": -12.6, "asymmetry": 0.42, "isotope": "17O", "quadrupole_coupling_size_MHz": 7.79, "highest_NQR_line_MHz": 2.26}, "O5": {"Vzz_1e21_V_per_m2": -15.4, "asymmetry": 0.81, "isotope": "17O", "quadrupole_coupling_size_MHz": 9.53, "highest_NQR_line_MHz": 2.6}, "O6": {"Vzz_1e21_V_per_m2": -15.6, "asymmetry": 0.05, "isotope": "17O", "quadrupole_coupling_size_MHz": 9.68, "highest_NQR_line_MHz": 2.9}}}, "structure": {"cell": {"a": 7.69, "b": 7.828, "c": 11.696, "alpha": 101.84, "beta": 96.76, "gamma": 98.39}, "sites": [["N", "2i", 0.0171, 0.3113, 0.1454], ["N", "2i", 0.1542, 0.3189, 0.4549], ["N", "2i", 0.3066, 0.0904, 0.9577], ["H", "2i", 0.0415, 0.1477, 0.8147], ["H", "2i", 0.0622, 0.2749, 0.5035], ["H", "2i", 0.0599, 0.9673, 0.4086], ["H", "2i", 0.2146, 0.714, 0.1201], ["H", "2i", 0.224, 0.6148, 0.904], ["H", "2i", 0.2265, 0.434, 0.5078], ["H", "2i", 0.2595, 0.234, 0.1814], ["H", "2i", 0.29, 0.0241, 0.8708], ["H", "2i", 0.4829, 0.3897, 0.9208], ["H", "2i", 0.4383, 0.1517, 0.6809], ["H", "2i", 0.5254, 0.4519, 0.8081], ["H", "2i", 0.4867, 0.3879, 0.4155], ["Co", "2i", 0.0119, 0.3941, 0.3177], ["C", "2i", 0.034, 0.1944, 0.9076], ["C", "2i", 0.108, 0.7299, 0.0559], ["C", "2i", 0.1143, 0.6735, 0.9363], ["C", "2i", 0.1566, 0.2403, 0.1122], ["C", "2i", 0.169, 0.177, 0.9933], ["C", "2i", 0.1966, 0.0118, 0.3996], ["C", "2i", 0.23, 0.6959, 0.3431], ["C", "2i", 0.2638, 0.1917, 0.4211], ["C", "2i", 0.2776, 0.8109, 0.6587], ["C", "2i", 0.3042, 0.888, 0.3638], ["C", "2i", 0.4369, 0.248, 0.4046], ["C", "2i", 0.4462, 0.0648, 0.031], ["C", "2i", 0.4567, 0.8754, 0.6324], ["C", "2i", 0.4781, 0.9439, 0.3476], ["O", "2i", 0.0688, 0.6556, 0.3614], ["O", "2i", 0.1829, 0.9153, 0.7036], ["O", "2i", 0.2256, 0.6421, 0.6353], ["O", "2i", 0.3181, 0.5787, 0.3083], ["O", "2i", 0.456, 0.4712, 0.8726], ["O", "2i", 0.5122, 0.8657, 0.8641]], "relaxed_in": "r²SCAN+rVV10", "starting_structure": "a measured one from the Crystallography Open Database"}, "ground_state": {"method": "r²SCAN+rVV10", "program": "dft", "energy_above_hull_meV_per_atom": 178, "magnetic_order": "antiferromagnetic", "kind_of_order_is_decided_in_this_method": false}, "notes_on_the_results": {"notes": ["By Löwdin's projections, Co's d orbitals hold 7.30 electrons, and dxy + dx²−y² − (dxz + dyz)/2 − dz² is −0.02, with z along the axis of Vzz. These counts move charge from anions to cations, so they compare only between sites with like neighbours, and to about 0.03 electron. A positive imbalance makes Vzz more positive, but uneven p orbitals, which aren't counted, often outweigh it.", "Where the asymmetry is near 1, Vzz's sign and axis say little.", "The remaining notes are on the crystal's structure and ground state.", "Started from a learned potential's guess instead, DFT relaxes the crystal into another form, with space group P-1 and 9.15 Å³ per atom, which is 4 meV per atom lower.", "The magnetic order is undecided, since the lowest states are too close to rank with confidence."]}, "run_times": {"this_property": ["r²SCAN+rVV10 single point with electric field gradients (72 atoms, 72 k-points, spin-polarised): 3.1 min on 16 vCPUs (AMD EPYC).", "r²SCAN+rVV10 single point (72 atoms, 72 k-points, spin-polarised): 5.7 min on 16 vCPUs (AMD EPYC).", "Together these used 2.3 vCPU-hours."]}}